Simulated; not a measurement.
{"formula": "CaCo12O19", "space_group": "P6_3/mmc", "property": "electric field gradients and quadrupole couplings", "method": {"name": "r²SCAN+U (U = 2.3 eV on Co)", "program": "dft", "known_error": "In our tests on 74 crystals, none a known magnet or with a U, 83 quadrupole couplings lay typically 10% from the measured ones, but small ones can be far off, and in four salts with nearly degenerate d orbitals Fe's Mössbauer splittings were mostly 1.6 to 3 times too large."}, "notes": ["The gradients are for atoms at rest. Vzz is the tensor's principal value of largest size. A coupling is the size of eQVzz/h, for the isotope's tabulated quadrupole moment Q (Stone, IAEA, INDC(NDS)-0833, 2021). A site's number counts its element's sites in the structure's order.", "The gradients are those of the magnetic state, whose order, uneven filling of the orbitals or slight distortion can give a site a gradient or an asymmetry that the structure's symmetry forbids. Where it makes a site's atoms differ, the largest is given. An NQR line leaves out the hyperfine field of that order, which would split it.", "The remaining notes are on the crystal's structure and ground state.", "In our tests on oxides, the gap in r²SCAN with a U missed measured ones by 0.5 eV on average, and was about as often too wide as too narrow.", "r²SCAN+U can choose the wrong magnetic order, or give one to a crystal that really has none."], "caution": "Some of these results are doubtful; see the notes after them.", "structure": {"cell": {"a": 5.649, "c": 21.484}, "sites": [["Ca", "2c", "1/3", "2/3", 0.25], ["Co", "2a", 0, 0, 0], ["Co", "2b", 0, 0, 0.25], ["Co", "4f", "1/3", "2/3", 0.5272], ["Co", "4f", "1/3", "2/3", 0.6906], ["Co", "12k", 0.1657, 0.3314, 0.1097], ["O", "4e", 0, 0, 0.1568], ["O", "4f", "1/3", "2/3", 0.0636], ["O", "6h", 0.8122, 0.6244, 0.25], ["O", "12k", 0.148, 0.296, 0.5577], ["O", "12k", 0.4907, 0.9814, 0.1563]], "relaxed_in": "r²SCAN+U (U = 2.3 eV on Co)", "starting_structure": "a calculated one from the Open Quantum Materials Database"}, "values": {"sites": {"Ca": {"Vzz_1e21_V_per_m2": -3.73, "asymmetry": 0.0, "isotope": "43Ca", "quadrupole_coupling_size_MHz": 3.68, "highest_NQR_line_MHz": 0.788}, "Co1": {"Vzz_1e21_V_per_m2": 0.07, "asymmetry": 0.0, "Vzz_axis": "along c", "isotope": "59Co", "quadrupole_coupling_size_MHz": 0.708, "highest_NQR_line_MHz": 0.152}, "Co2": {"Vzz_1e21_V_per_m2": -6.6, "asymmetry": 0.0, "Vzz_axis": "along c (towards a neighbouring O)", "isotope": "59Co", "quadrupole_coupling_size_MHz": 67.0, "highest_NQR_line_MHz": 14.4}, "Co3": {"Vzz_1e21_V_per_m2": 0.58, "asymmetry": 0.0, "Vzz_axis": "along c (towards a neighbouring O)", "isotope": "59Co", "quadrupole_coupling_size_MHz": 5.94, "highest_NQR_line_MHz": 1.27}, "Co4": {"Vzz_1e21_V_per_m2": 12.4, "asymmetry": 0.0, "Vzz_axis": "along c", "isotope": "59Co", "quadrupole_coupling_size_MHz": 126, "highest_NQR_line_MHz": 27.0}, "Co5": {"Vzz_1e21_V_per_m2": 2.39, "asymmetry": 0.14, "Vzz_axis": "towards a neighbouring O", "isotope": "59Co", "quadrupole_coupling_size_MHz": 24.3, "highest_NQR_line_MHz": 5.19}, "O1": {"Vzz_1e21_V_per_m2": 5.6, "asymmetry": 0.0, "isotope": "17O", "quadrupole_coupling_size_MHz": 3.46, "highest_NQR_line_MHz": 1.04}, "O2": {"Vzz_1e21_V_per_m2": -0.086, "asymmetry": 0.0, "isotope": "17O", "quadrupole_coupling_size_MHz": 0.053, "highest_NQR_line_MHz": 0.016}, "O3": {"Vzz_1e21_V_per_m2": -10.0, "asymmetry": 0.63, "isotope": "17O", "quadrupole_coupling_size_MHz": 6.2, "highest_NQR_line_MHz": 1.74}, "O4": {"Vzz_1e21_V_per_m2": 0.8, "asymmetry": 0.97, "isotope": "17O", "quadrupole_coupling_size_MHz": 0.495, "highest_NQR_line_MHz": 0.131}, "O5": {"Vzz_1e21_V_per_m2": -9.01, "asymmetry": 0.82, "isotope": "17O", "quadrupole_coupling_size_MHz": 5.58, "highest_NQR_line_MHz": 1.52}}}, "ground_state": {"method": "r²SCAN+U", "program": "dft", "energy_above_hull_meV_per_atom": 42, "magnetic_order": "antiferromagnetic"}, "notes_on_the_results": {"notes": ["By Löwdin's projections, Co2's d orbitals hold 7.17 electrons, and dxy + dx²−y² − (dxz + dyz)/2 − dz² is −0.39, with z along the axis of Vzz; Co4's d orbitals hold 7.08 electrons, and dxy + dx²−y² − (dxz + dyz)/2 − dz² is +0.32, with z along the axis of Vzz; Co5's d orbitals hold 7.26 electrons, and dxy + dx²−y² − (dxz + dyz)/2 − dz² is +0.03, with z along the axis of Vzz. These counts move charge from anions to cations, so they compare only between sites with like neighbours, and to about 0.03 electron. A positive imbalance makes Vzz more positive, but uneven p orbitals, which aren't counted, often outweigh it.", "Where the asymmetry is near 1, Vzz's sign and axis say little.", "The remaining notes are on the crystal's structure and ground state.", "The electrons with a U may settle in several states, and this is the lowest that a search found in this cell."]}, "run_times": {"this_property": ["r²SCAN+U single point with electric field gradients (64 atoms, 96 k-points, spin-polarised): 10 min on 16 vCPUs (Intel Xeon).", "r²SCAN+U single point (64 atoms, 96 k-points, spin-polarised): 10 min on 16 vCPUs (Intel Xeon).", "Together these used 5.5 vCPU-hours."]}}